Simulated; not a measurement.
{"formula": "Cu2ZnSiS4", "space_group": "Pmn2_1", "property": "each d shell's own U and V, and the gap and moments with them", "method": {"name": "linear response for U and V in r²SCAN, starting from the crystal as relaxed in r²SCAN", "program": "dft", "settings": {"element": "Cu"}, "run_in": "r²SCAN+U+V", "as_run": ["Linear response in the DFT code, in r²SCAN, gives this crystal no U. Cu has a full d shell, with every orbital at least 97% filled, and a full shell barely responds to a shift of its levels, so that a U from it would mean nothing."], "in_general": "U, the repulsion within a d shell, and V, that with the ligands' p shells, come from their occupations' response to shifted levels, self-consistently in r²SCAN, on the ground state's structure and magnetic order. A U belongs to its functional and orbitals, here the 2+ ions'. Gaps missed measured ones by 0.4 eV on average in chlorides, bromides and chalcogenides, and 1 in oxides. MnF₂'s is over 3 eV too narrow. The DFT code calculates the states, their responses and each U and V. Our own scripts take means, gaps and orbitals' shares from its outputs, and the middle of any V that it gives only as a range."}, "structure": {"cell": {"a": 7.311, "b": 6.41, "c": 6.116}, "sites": [["Cu", "4b", 0.248, 0.1717, 0], ["Zn", "2a", 0, 0.3483, 0.4908], ["Si", "2a", 0, 0.6702, 0.9897], ["S", "2a", 0, 0.3553, 0.8738], ["S", "2a", 0, 0.6804, 0.3405], ["S", "4b", 0.2371, 0.8341, 0.8712]], "relaxed_in": "r²SCAN", "starting_structure": "a measured one from the Crystallography Open Database"}, "values": {"mean_U_by_linear_response_in_r²SCAN_in_eV": null, "mean_V_to_the_ligands_by_linear_response_in_r²SCAN_in_eV": null, "band_gap_by_r²SCAN+U+V_in_eV": null, "band_gap_by_r²SCAN+U_with_its_own_U_and_no_V_in_eV": null, "largest_moment_of_an_atom_by_r²SCAN+U+V_in_μB": null}, "notes_on_the_results": {"notes": ["Linear response in the DFT code, in r²SCAN, gives this crystal no U. Cu has a full d shell, with every orbital at least 97% filled, and a full shell barely responds to a shift of its levels, so that a U from it would mean nothing."]}, "run_times": {"this_calculation": ["r²SCAN+U+V ground state (16 atoms, 2×2×2 k-mesh): 5 s on 16 vCPUs (Intel Xeon)."]}}